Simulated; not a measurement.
{"formula": "KBe2(BO3)F2", "space_group": "R-3c", "property": "effective masses", "method": {"name": "r²SCAN without spin–orbit coupling or phonons, as the bare bands' conductivity masses, averaged over each edge's carriers at 300 K", "program": "The DFT code and BoltzTraP2 26.3.1", "known_error": "We have no test on bands as narrow as its holes', whose masses depend strongly on the functional, and whose real carriers often hop as small polarons, while in our tests the electrons' masses of 12 semiconductors were 8% off HSE06's."}, "notes": ["A carrier's mass is the harmonic mean over directions.", "The distance to the next band is the least at one k-point, among the states within 0.1 eV of the edge.", "Values are capped at 50 mₑ. A heavier mass is only rough, and the interpolation's noise can make it far too light.", "The remaining notes are on the crystal's structure and ground state.", "The gap in r²SCAN is typically 20 to 30% too narrow, by our tests."], "values": {"electron_mass_mₑ": 0.59, "electron_masses_by_direction_mₑ": {"in the ab plane": 0.64, "along c": 0.51}, "electron_density_of_states_mass_mₑ": 0.59, "effective_density_of_conduction_states_at_300_K_per_cm3": 1.1e+19, "conduction_bottom_at": "Γ", "distance_to_the_next_conduction_band_eV": 1.01, "hole_mass_mₑ": 3.3, "hole_masses_by_direction_mₑ": {"in the ab plane": 2.2, "along c": "over 50"}, "hole_density_of_states_mass_mₑ": 6.4, "effective_density_of_valence_states_at_300_K_per_cm3": 4.1e+20, "valence_top_at": "Γ", "distance_to_the_next_valence_band_eV": 0.0}, "structure": {"cell": {"a": 4.425, "c": 37.071}, "sites": [["K", "6b", 0, 0, 0], ["Be", "12c", 0, 0, 0.0988], ["B", "6a", 0, 0, 0.25], ["O", "18e", 0.3094, 0, 0.25], ["F", "12c", 0, 0, 0.1398]], "relaxed_in": "r²SCAN", "starting_structure": "a measured one from the Crystallography Open Database"}, "ground_state": {"method": "r²SCAN", "program": "dft", "energy_above_hull_meV_per_atom": 0, "magnetic_order": "none"}, "notes_on_the_results": {"notes": ["Holes, whose edge lies at Γ: 2.23 mₑ in the ab plane and 53 along c, with a harmonic mean of 3.27. Their density-of-states mass, with all bands and valleys, is 6.43 mₑ. Two bands meet at the edge."]}, "run_times": {"this_property": ["r²SCAN single point with band energies (18 atoms, 50 k-points, bands at 42 k-points): 10 s on 4 vCPUs (AMD EPYC).", "r²SCAN single point with band energies, 4 runs (18 atoms, 50 k-points): from 6 s (bands at 57 k-points) to 22 s (bands at 320 k-points) on 16 vCPUs (AMD EPYC), summing to 43 s.", "BoltzTraP2, band interpolation and Boltzmann transport (18 atoms, 6 bands, 143 irreducible k-points): 6 s on 4 vCPUs (Intel Xeon).", "Together these used 13 vCPU-minutes."]}}